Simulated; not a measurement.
{"formula": "La5In4Al", "space_group": "P4/mmm", "property": "relaxed structure and formation energy", "method": {"name": "r²SCAN", "program": "dft", "known_error": "On alloys and other crystals with few anions or none in our tests, it missed measured formation enthalpies by 0.05 eV per atom and volumes by 1.5% on average. Its competing phases and elements may have used any of our builds. Put on one zero, their energies agreed within 0.13 meV per atom in nine of ten, but about one magnetic run in fifty ended in another state."}, "notes": ["DFT took every step of the relaxation. No distortion of lower symmetry was looked for, except any that an order of spins or orbitals brings, so the crystal may be unstable against one.", "The hull is built from a list of measured and predicted phases of these elements, in the same method. Most of those were relaxed by a learned potential and then loosely by DFT, which in a few left the potential's cell as it was.", "The states at the Fermi level are averaged over about 0.1 eV.", "A label such as La1 counts that element's sites, in the structure's order.", "The formation energy is relative to double hcp La, tetragonal In and fcc Al.", "Our list of phases has no other structure of this formula, so none was compared."], "caution": "Some of these results are doubtful; see the notes after them.", "values": {"formation_energy_eV_per_atom": -0.587, "energy_above_hull_meV_per_atom": 34, "cohesive_energy_eV_per_atom": 3.87, "band_gap_eV": 0.0, "states_at_fermi_level_per_eV_per_atom": 0.4, "unenhanced_sommerfeld_coefficient_mJ_per_K2_per_mol_of_atoms": 0.94, "density_g_per_cm3": 6.47, "volume_Å3_per_atom": 30.32, "magnetic_order": "none", "dimensions_of_bonding": 3, "is_polar": false, "nearest_neighbours_Å": {"La–Al": 3.33, "La–In": 3.42}, "neighbours": {"La1": "8 In at 3.43 Å and 4 La at 3.91 Å", "La2": "8 In (4 at 3.42 and 4 at 3.43 Å) and 6 La (4 at 3.91, 1 at 4.01 and 1 at 4.05 Å)", "La3": "4 Al at 3.33 Å, 4 In at 3.42 Å and 6 La (1 at 3.71, 4 at 3.91 and 1 at 4.01 Å)", "In1": "8 La at 3.43 Å", "In2": "8 La at 3.42 Å", "Al": "8 La at 3.33 Å [cube]"}, "shortest_distances_of_other_pairs_Å": {"In–Al": 3.86, "In–In": 3.91, "Al–Al": 3.91}, "lowest_mixture_of_other_formulas": [{"formula": "LaIn", "space_group": "I4/mmm", "share_of_atoms": 0.8, "formation_energy_eV_per_atom": -0.66, "structure_is_from": "our own calculations"}, {"formula": "LaAl", "space_group": "Cmcm", "share_of_atoms": 0.2, "formation_energy_eV_per_atom": -0.466, "structure_is_from": "the Materials Project"}], "energy_above_that_mixture_meV_per_atom": 34}, "structure": {"cell": {"a": 3.91, "c": 19.834}, "sites": [["La", "1a", 0, 0, 0], ["La", "2g", 0, 0, 0.2042], ["La", "2g", 0, 0, 0.4066], ["In", "2h", 0.5, 0.5, 0.1022], ["In", "2h", 0.5, 0.5, 0.3054], ["Al", "1d", 0.5, 0.5, 0.5]], "relaxed_in": "r²SCAN", "before_relaxation": {"source": "a calculated one from the Alexandria database", "space_group": "P4/mmm", "cell": {"a": 3.904, "c": 19.827}, "sites": [["La", "1a", 0, 0, 0], ["La", "2g", 0, 0, 0.2039], ["La", "2g", 0, 0, 0.4072], ["In", "2h", 0.5, 0.5, 0.1019], ["In", "2h", 0.5, 0.5, 0.3053], ["Al", "1d", 0.5, 0.5, 0.5]]}}, "notes_on_the_results": {"notes": ["Started from a learned potential's guess instead, DFT relaxes the crystal into another form, which isn't clearly lower.", "The relaxed crystal is itself among the listed phases, one from Alexandria.", "No lower state came from starting with parallel or opposed spins."]}, "run_times": {"relaxation_and_ground_state": ["The learned potential PET-MAD, first guess at the structure, which DFT may not use (10 atoms): 14 s on 4 vCPUs (AMD EPYC).", "r²SCAN single point, 22 runs: from 9 s (10 atoms, 98 k-points, light settings) to 56 s (10 atoms, 196 k-points, spin-polarised, light settings) on 4 vCPUs (AMD EPYC), summing to 9.8 min.", "r²SCAN single point, 5 runs (spin-polarised): from 12 s (20 atoms, 81 k-points, light settings) to 27 s (10 atoms, 392 k-points) on 16 vCPUs (AMD EPYC), summing to 1.7 min.", "r²SCAN relaxation, 3 runs (10 atoms): from 8 s (128 k-points, 3 steps) to 41 s (392 k-points, spin-polarised, 5 steps) on 16 vCPUs (AMD EPYC), summing to 80 s.", "r²SCAN relaxation (10 atoms, 50 k-points, 3 steps): 15 s on 4 vCPUs (AMD EPYC).", "r²SCAN single point with band energies (10 atoms, 144 k-points, bands at 96 k-points): 10 s on 16 vCPUs (AMD EPYC).", "Together these used 92 vCPU-minutes."]}}